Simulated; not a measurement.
{"formula": "MgAu4In", "space_group": "Cmmm", "property": "relaxed structure and formation energy", "method": {"name": "r²SCAN", "program": "dft", "known_error": "On alloys and other crystals with few anions or none in our tests, it missed measured formation enthalpies by 0.05 eV per atom and volumes by 1.5% on average. Its competing phases and elements may have used any of our builds. Put on one zero, their energies agreed within 0.13 meV per atom in nine of ten, but about one magnetic run in fifty ended in another state."}, "notes": ["The values with spin–orbit coupling rest on a further run, with no atom moved. All the others leave it out.", "The hull is built from a list of measured and predicted phases of these elements, in the same method. Most of those were relaxed by a learned potential and then loosely by DFT, which in a few left the potential's cell as it was.", "In our tests the cohesive energies of 22 transition metals missed by 0.4 eV per atom on average, and a compound carries its elements' errors in proportion.", "The states at the Fermi level are averaged over about 0.1 eV.", "A label such as Au1 counts that element's sites, in the structure's order.", "The formation energy is relative to hcp Mg, fcc Au and tetragonal In."], "values": {"formation_energy_eV_per_atom": -0.329, "energy_above_hull_meV_per_atom": 36, "cohesive_energy_eV_per_atom": 3.3, "band_gap_eV": 0.0, "states_at_fermi_level_per_eV_per_atom": 0.29, "unenhanced_sommerfeld_coefficient_mJ_per_K2_per_mol_of_atoms": 0.68, "density_g_per_cm3": 14.03, "volume_Å3_per_atom": 18.29, "magnetic_order": "none", "formation_energy_with_spin_orbit_eV_per_atom": -0.33, "band_gap_with_spin_orbit_eV": 0.0, "states_at_fermi_level_with_spin_orbit_per_eV_per_atom": 0.3, "dimensions_of_bonding": 3, "is_polar": false, "nearest_neighbours_Å": {"Au–Au": 2.85, "Au–In": 2.88, "Mg–Au": 2.88}, "neighbours": {"Mg": "10 Au (4 at 2.88, 4 at 2.89 and 2 at 2.94 Å)", "Au1": "2 In at 2.89 Å, 3 Mg (2 at 2.89 and 1 at 2.94 Å) and 5 Au (1 at 2.90, 2 at 2.91 and 2 at 2.92 Å)", "Au2": "5 Au (1 at 2.85, 2 at 2.92 and 2 at 2.94 Å), 2 Mg at 2.88 Å and 3 In (2 at 2.88 and 1 at 2.96 Å)", "In": "10 Au (4 at 2.88, 4 at 2.89 and 2 at 2.96 Å)"}, "shortest_distances_of_other_pairs_Å": {"Mg–In": 3.54}, "lowest_mixture_of_other_formulas": [{"formula": "MgAu3", "space_group": "Cmcm", "share_of_atoms": 0.667, "formation_energy_eV_per_atom": -0.408, "structure_is_from": "the Materials Project"}, {"formula": "AuIn", "space_group": "Cmcm", "share_of_atoms": 0.333, "formation_energy_eV_per_atom": -0.28, "structure_is_from": "our own calculations"}], "energy_above_that_mixture_meV_per_atom": 36}, "structure": {"cell": {"a": 5.007, "b": 8.778, "c": 4.993}, "sites": [["Mg", "2a", 0, 0, 0], ["Au", "4i", 0, 0.3351, 0], ["Au", "4j", 0, 0.1625, 0.5], ["In", "2c", 0.5, 0, 0.5]], "relaxed_in": "r²SCAN", "before_relaxation": {"source": "a calculated one from the Alexandria database", "space_group": "C2/m", "cell": {"a": 4.988, "b": 9.124, "c": 4.954, "beta": 94.73}, "sites": [["Mg", "2a", 0, 0, 0], ["Au", "4g", 0, 0.3355, 0], ["Au", "4h", 0, 0.1612, 0.5], ["In", "2d", 0, 0.5, 0.5]]}}, "notes_on_the_results": {"notes": ["DFT reaches this structure both by itself and after a learned potential has taken the relaxation's first steps. No distortion of lower symmetry was looked for, except any that an order of spins or orbitals brings, so the crystal may be unstable against one.", "The crystal's relaxation began in space group C2/m with 6 atoms in the primitive cell, and ended within 0.03 Å of the higher symmetry of space group Cmmm.", "Another structure of this formula, one built by analogy with a form of MgCu₄In, in space group F-43m, lies 150 meV per atom above the crystal.", "No lower state came from starting with parallel spins."]}, "run_times": {"relaxation_and_ground_state": ["The learned potential PET-MAD, first guess at the structure, which DFT may not use (6 atoms): 13 s on 4 vCPUs (AMD EPYC).", "r²SCAN single point, 5 runs (6 atoms): from 10 s (300 k-points, light settings) to 15 s (300 k-points, spin-polarised, light settings) on 4 vCPUs (AMD EPYC), summing to 59 s.", "r²SCAN relaxation, 5 runs (6 atoms): from 10 s (360 k-points, 4 steps) to 16 s (800 k-points, 7 steps) on 16 vCPUs (AMD EPYC), summing to 62 s.", "r²SCAN relaxation (6 atoms, 128 k-points, 7 steps): 13 s on 4 vCPUs (AMD EPYC).", "r²SCAN single point with band energies (6 atoms, 448 k-points, bands at 528 k-points): 9 s on 16 vCPUs (AMD EPYC).", "r²SCAN single point with density of states (6 atoms, 192 k-points, 1,536-point k-mesh for the density of states): 8 s on 16 vCPUs (AMD EPYC).", "r²SCAN+SOC single point with density of states (6 atoms, 192 k-points, 1,536-point k-mesh for the density of states): 33 s on 16 vCPUs (AMD EPYC).", "Together these used 36 vCPU-minutes."]}}